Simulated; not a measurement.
{"title": "Selective deposition: H₂ [hydrogen] on what Mo(MeCp)(CO)₂(NO) [dicarbonyl(methylcyclopentadienyl)(nitrosyl)molybdenum] leaves on Cu₂O(100) with 5.6 bridging OH per nm² (a model of copper's native oxide)", "notation": "A star marks what is bound to the surface. MeCp is methylcyclopentadienyl, CO is carbonyl and NO is nitrosyl. Where an atom is called the face's, it may be the fragment's.", "series": [{"series": "Selective deposition: H₂ [hydrogen] on what Mo(MeCp)(CO)₂(NO) [dicarbonyl(methylcyclopentadienyl)(nitrosyl)molybdenum] leaves on each surface", "what_changes": "the surface"}, {"series": "Selective deposition: H₂ [hydrogen] on what each precursor leaves on Cu₂O(100) with 5.6 bridging OH per nm² (a model of copper's native oxide)", "what_changes": "the precursor"}, {"series": "Selective deposition: each co-reactant on what Mo(MeCp)(CO)₂(NO) [dicarbonyl(methylcyclopentadienyl)(nitrosyl)molybdenum] leaves on Cu₂O(100) with 5.6 bridging OH per nm² (a model of copper's native oxide)", "what_changes": "the co-reactant"}], "method": {"slab": "The slab was cut from the bulk crystal, with 4 planes of Cu, and an H on each outer O of both sides, so that every Cu is Cu(I) with two bonds. The whole slab was relaxed, and its lower half then held. Three anneals of 1.5 ps from 550 K in r²SCAN+rVV10 found no lower form. It carries the product of the fastest first reaction that was found, O–H* + Mo(MeCp)(CO)₂(NO) → O–Mo(CO)₂(NO)* + MeCpH. For this record DFT relaxed all but the 56 held atoms of the slab's 126 (Cu₆₄MoC₂H₁₅NO₄₃), in a periodic cell of 11.96 by 11.96 Å at 90° (1.43 nm²) that is 27.5 Å high.", "dft": "Plane-wave PAW DFT, with a cutoff of 540 eV (around which the plane waves fade out), the Γ point alone, Gaussian smearing of 0.01 eV and a dipole correction. Each gas is one molecule in a box, at the same cutoff. Structures were converged on r²SCAN+rVV10's own forces, to 0.03 eV/Å unless a doubt says otherwise, by our optimiser, in which a learned potential only chooses the next point. Each energy is then a single point with a search for lower electronic states, magnetic ones included. The values in HSE06-D3(BJ), optB88-vdW and rev-vdW-DF2 are such single points on r²SCAN+rVV10's structures, and not those methods' own minima or saddles. ωB97M-V was run only where r²SCAN+rVV10 gives the slab a gap of over 1.2 eV in all the states concerned.", "search_for_poses": "The bound state is the lowest unreacted one that the searches for reactions met, so only places near the reacting sites were tried.", "search_for_reactions": "The sorts of reaction were chosen by rule, from the molecule's groups and the face's sites. Each was searched with the potential PET-MAD (PET-MAD-S 1.6, learned from r²SCAN without spin), with D3(BJ) added, from many docked starts at a few sites of each kind, by climbing from half-made bonds and by driving them. A second search with a learned potential proposed further paths. DFT followed the likeliest paths of the likeliest sorts, going by their tops and by how firmly their products are held. A product is its own path's, and a lower one may lie at another site. A saddle has a negative curvature in DFT, and was followed down on both sides. No barrier was searched for between the gas, the bound state and a path's own start. A lower path, or another reaction altogether, may exist.", "warnings": "The optimiser's points go through the program's interface for dynamics, which can warn of a trajectory's energy whenever the search jumps to an unrelated structure. A real change of electronic state at a given structure shows against its single point, and is then listed as a doubt.", "states": "All of these are r²SCAN+rVV10's, unless a key names another method. An atom's number is its place in the cell, and a bonded neighbour is any atom within about 1.3 times the sum of the covalent radii, which at a saddle can be a mere contact. Energies count from the surface before the step, with any arriving gas far away. An imaginary wavenumber is from DFT's curvature along a direction that the optimiser's model gave, so its size is a lower limit. A slab's gap and edges are those of the whole thin slab at its k-points, surface states and underside included, so they aren't the material's own. Where a molecule has no bound empty level, its LUMO is a state of its box. The dipole is the whole cell's, and is positive where its positive end is on top. Lists of vibrations hold the other atoms still, and so can give a smaller imaginary one. Positions are those of the molecule and the atoms that hold it, with the vacuum along +z."}, "known_errors": ["This method's transition states missed our check against measurements: r²SCAN+rVV10 put 18 of 19, mostly of small molecules on silicon and metals, lower against the gas than experiments do, and was off by 0.38 eV on average (76% of their mean size, or 3.7 decades in a rate at 250 °C), and rev-vdW-DF2 by 0.30 eV (59%). A second check judged r²SCAN+rVV10's mean errors by pass marks that we fixed beforehand. Its measurements are mostly of small molecules, and its desorptions mostly of weakly bound ones, near 200 K. The 55 free-energy barriers to desorption from metals were 22% off, mostly too high, which passes, but is no better than guessing one value for all (rev-vdW-DF2 was 30% off, mostly too low, and misses). Without Au and Ag r²SCAN+rVV10's error is 32%, which would miss. The 31 on bare oxides and graphite were 18% off, which passes (rev-vdW-DF2 was 29% off, and misses). The 20 prefactors of desorption were 1.5 decades off, mostly too high, which only just passes, but is no better than guessing one value for all. The 16 free-energy barriers to a first reaction on metals were 26% off, mostly too low, which misses (rev-vdW-DF2 was 26% off, mostly too low, and misses). The 14 free-energy barriers to a layer's decomposition on metals were 51% off, mostly too high, which misses, and is no better than guessing one value for all (rev-vdW-DF2 was 50% off, and misses). The worst was four times too high, in a perfect layer that left its fragments no free site, and 3 more layers gave no value. The 10 chances that a precursor reacts at a collision were 4.2 decades off, too high in 8, which misses, and is no better than guessing one value for all (rev-vdW-DF2 was 4.0 decades off, too high in 8, and misses). About half of those references are our estimates from the dose that saturates a face, whereas the calculation is for its best site. The 12 chances that H₂ or CH₄ reacts at a collision with a metal were 1.6 decades off, too high in 12, which passes (rev-vdW-DF2 was 1.0 decades off, too high in 10, and passes). The 43 full layers' densities were 27% off, which misses. On metals the outcome was right for 42 of 43 molecules that react on heating, and 18 of 27 that leave whole, which misses. Another 5 of its slowest cases hadn't ended. No rate was checked for a precursor of Mo, Ru or Hf, on a native oxide, or for any precursor on a layer.", "In r²SCAN+rVV10, 39 bound states moved by 0.02 eV on average (1% of the binding), and by 0.2 eV at most. The tops of 34 fastest reactions moved by 0.11 eV (11% of the barrier): four were lower by 0.1 to 0.5 eV, and three were higher, the worst by 0.8 and 1.2 eV. Once a slower reaction's top fell by 0.5 eV, which made it the fastest. Both searches share their potentials and their rules for sites, so they can miss the same path.", "Outside the rates, energies are electronic ones, extrapolated to no smearing, with no zero-point, thermal or entropy terms and no spin–orbit coupling. They hold for this slab and coverage, and the slab's size wasn't varied for this case.", "The face is one ideal slab, without steps, defects or impurities other than any that its description names, and it carries one such molecule in each cell.", "These are calculated steps on ideal slabs, and no forecast of whether or where a film grows, even where the methods agree. A rule that we built on such steps called 22 of 50 published cases of selective deposition rightly (44%), where always saying “no selectivity” gets 25."], "doubts": ["A real native oxide is disordered, can have Cu(II) at its top, and has the metal beneath it. This slab has none of those, and no Cu that lacks a bond.", "Some of these results are doubtful; see the notes after them."], "binding": {"value": {"quantity": "adsorption energy, which is negative where it binds. With its sign turned it's the barrier to desorption, if none lies in the way of adsorption", "eV": {"r²SCAN+rVV10": -0.1, "HSE06-D3(BJ)": -0.12, "optB88-vdW": -0.11, "rev-vdW-DF2": -0.08}, "agreement": "The slab's 4 methods with dispersion agree on the sign, and span 0.04 eV, about a value near zero."}, "held_by": "no bond or hydrogen bond, going by distances", "shortest_distances_Å": {"its H to the face's O": 2.53}, "states": {"the surface alone": {"bonded_neighbours_Å": {"Cu91": "O74 1.84, O99 1.85", "O102": "Cu86 1.81, Cu94 1.81, Mo120 1.99"}, "bader_charges_e": {"Cu91": 0.61, "O102": -1.14}, "gap_eV": {"r²SCAN+rVV10": 1.15, "HSE06-D3(BJ)": 2.31}, "band_edges_from_the_vacuum_eV": {"r²SCAN+rVV10": {"highest_filled": -4.73, "lowest_empty": -3.58}, "HSE06-D3(BJ)": {"highest_filled": -5.37, "lowest_empty": -3.06}}, "dipole_e_Å": -0.46}, "the free molecule": {"bonded_neighbours_Å": {"H127": "H128 0.74"}, "bader_charges_e": {"H127": 0.0}, "homo_lumo_gap_eV": {"r²SCAN+rVV10": 10.91, "HSE06-D3(BJ)": 11.49}}, "the bound molecule": {"bonded_neighbours_Å": {"Cu91": "O74 1.84, O99 1.85", "O102": "Cu94 1.81, Cu86 1.81, Mo120 1.99", "H127": "H128 0.75"}, "bader_charges_e": {"Cu91": 0.61, "O102": -1.14, "H127": 0.01, "sum over the atoms from the gas": -0.01}, "gap_eV": {"r²SCAN+rVV10": 1.15, "HSE06-D3(BJ)": 2.29}, "dipole_e_Å": -0.45}}, "vibrations": {"method": "r²SCAN+rVV10, harmonic, with imaginary wavenumbers written as negative", "moving_atoms": "H2", "zero_point_energy_less_the_reactants_eV": 0.05, "wavenumbers_per_cm": [4344, 280, 241, 174, 96, 58]}, "positions_Å": "O74 2.99 8.97 12.88; Cu86 0.07 10.45 13.81; Cu91 2.91 10.54 13.84; Cu94 0.07 7.49 13.81; O99 2.77 11.94 15.03; O102 0.23 8.97 14.83; Mo120 -1.41 8.97 15.94; H127 2.20 9.01 16.43; H128 2.72 9.01 16.96"}, "notes_on_the_binding": ["HSE06-D3(BJ)'s values are less sure, since the program warned of the surface alone and the bound molecule (dispersion reference change)."], "reactions": [{"sort": "displacement of the fragment's CO", "equation": "Mo(CO)₂(NO)* + H₂ → Mo(CO)(NO)(H₂)* + CO", "reacting_bonds": {"where_the_path's_search_began": "at the grafted Mo", "bonds_to_form": ["Mo120–H128"], "bonds_to_break": ["Mo120–C121"], "pairs_that_the_search_drew_together": ["Mo120–H127"], "bonds_free_to_break_or_stay": ["H127–H128"]}, "outcome": "One saddle was found on the path.", "doubts": ["Some of these results are doubtful; see the notes after them."], "values": [{"quantity": "barrier, from the bound molecule to the highest saddle", "eV": {"r²SCAN+rVV10": 1.23, "HSE06-D3(BJ)": 1.41, "optB88-vdW": 1.36, "rev-vdW-DF2": 1.36}, "agreement": "The slab's 4 methods with dispersion span 0.18 eV, or 15% of r²SCAN+rVV10's value."}, {"quantity": "energy of the highest saddle, from the reactants apart", "eV": {"r²SCAN+rVV10": 1.13, "HSE06-D3(BJ)": 1.29, "optB88-vdW": 1.26, "rev-vdW-DF2": 1.29}, "agreement": "The slab's 4 methods with dispersion agree on the sign, and span 0.16 eV, or 14% of r²SCAN+rVV10's value."}, {"quantity": "reaction energy with all the products on the surface, from the reactants apart", "eV": {"r²SCAN+rVV10": 0.98, "HSE06-D3(BJ)": 1.22, "optB88-vdW": 1.11, "rev-vdW-DF2": 1.13}, "agreement": "The slab's 4 methods with dispersion agree on the sign, and span 0.24 eV, or 24% of r²SCAN+rVV10's value."}, {"quantity": "reaction energy with the by-product in the gas, from the reactants apart", "eV": {"r²SCAN+rVV10": 1.31, "HSE06-D3(BJ)": 1.35, "optB88-vdW": 1.38, "rev-vdW-DF2": 1.35}, "agreement": "The slab's 4 methods with dispersion agree on the sign, and span 0.07 eV, or 5% of r²SCAN+rVV10's value."}, {"quantity": "desorption energy of the by-product, which includes the surface's relaxation afterwards, with no barrier searched for", "eV": {"r²SCAN+rVV10": 0.33, "HSE06-D3(BJ)": 0.13, "optB88-vdW": 0.26, "rev-vdW-DF2": 0.21}, "agreement": "The slab's 4 methods with dispersion agree on the sign, and span 0.20 eV, or 61% of r²SCAN+rVV10's value."}], "notes": ["HSE06-D3(BJ)'s values are less sure, since the program warned of the surface before the step and the adsorbed complex (dispersion reference change)."], "states": [{"state": "the path's start", "is": "a minimum", "energy_eV": 0.52, "lengths_Å": {"Mo120–H128": 1.8, "Mo120–C121": 2.06, "Mo120–H127": 1.8, "H127–H128": 0.87}}, {"state": "the saddle", "is": "a saddle", "energy_eV": 1.13, "lengths_Å": {"Mo120–H128": 1.78, "Mo120–C121": 2.89, "Mo120–H127": 1.8, "H127–H128": 0.88}, "angles_deg": {"C121–Mo120–H128": 85, "H127–H128–Mo120": 77}, "imaginary_wavenumber_per_cm": 120, "bonded_neighbours_Å": {"Mo120": "H128 1.78, H127 1.80, N125 1.81, C123 1.92, O102 2.00, Cu85 3.09", "C121": "O122 1.13", "H127": "H128 0.88, Mo120 1.80", "H128": "H127 0.88, Mo120 1.78"}, "bader_charges_e": {"Mo120": 1.53, "C121": 1.05, "H127": -0.07, "H128": 0.0}, "gap_eV": {"r²SCAN+rVV10": 1.09, "HSE06-D3(BJ)": 2.06}, "dipole_e_Å": -0.12}, {"state": "the path's end", "is": "a minimum", "energy_eV": 0.98, "lengths_Å": {"Mo120–H128": 1.78, "Mo120–C121": 3.88, "Mo120–H127": 1.8, "H127–H128": 0.89}, "bonded_neighbours_Å": {"Mo120": "H128 1.78, H127 1.80, N125 1.81, C123 1.93, O102 2.00, Cu95 2.90, Cu85 3.00", "C121": "O122 1.14, Cu88 2.22", "H127": "H128 0.89, Mo120 1.80", "H128": "H127 0.89, Mo120 1.78"}, "bader_charges_e": {"Mo120": 1.5, "C121": 1.02, "H127": -0.08, "H128": -0.01}, "gap_eV": {"r²SCAN+rVV10": 1.15, "HSE06-D3(BJ)": 2.23}, "dipole_e_Å": -0.34, "other_bonds_since_the_reactants": "Cu88–C121 formed"}, {"state": "the surface after the step", "is": "a minimum", "lengths_Å": {"Mo120–H128": 1.78, "Mo120–H127": 1.8, "H127–H128": 0.9}, "bonded_neighbours_Å": {"Mo120": "H128 1.78, H127 1.80, N125 1.81, C123 1.94, O102 2.00, Cu95 2.90, Cu85 2.96", "H127": "H128 0.90, Mo120 1.80", "H128": "H127 0.90, Mo120 1.78"}, "bader_charges_e": {"Mo120": 1.49, "H127": -0.09, "H128": -0.01}, "gap_eV": {"r²SCAN+rVV10": 1.14, "HSE06-D3(BJ)": 2.23}, "band_edges_from_the_vacuum_eV": {"r²SCAN+rVV10": {"highest_filled": -4.51, "lowest_empty": -3.37}, "HSE06-D3(BJ)": {"highest_filled": -5.15, "lowest_empty": -2.92}}, "dipole_e_Å": -0.28}, {"state": "the leaving gas", "is": "a molecule of CO", "bonded_neighbours_Å": {"C121": "O122 1.13"}, "bader_charges_e": {"C121": 1.21}, "homo_lumo_gap_eV": {"r²SCAN+rVV10": 7.82, "HSE06-D3(BJ)": 9.19}}], "vibrations_at_its_top": {"method": "r²SCAN+rVV10, harmonic, with imaginary wavenumbers written as negative", "moving_atoms": "C2H2MoNO2", "zero_point_energy_less_the_reactants_eV": 0.11, "wavenumbers_per_cm": [2586, 2082, 1950, 1799, 1368, 1068, 666, 652, 615, 582, 503, 431, 409, 352, 297, 197, 191, 123, 95, 89, 74, 63, 51, -123]}, "positions_Å": {"the saddle": "Cu85 -2.99 7.48 13.94; O102 0.46 8.88 14.96; Mo120 -1.24 8.94 16.03; C121 -0.37 6.20 16.27; O122 0.49 5.78 16.89; C123 -1.31 10.80 16.53; N125 -2.92 8.73 16.68; H127 -0.50 8.27 17.52; H128 -0.48 9.15 17.62", "the surface after the step": "Cu85 -2.95 7.40 13.95; Cu95 -3.03 10.52 13.97; O102 0.23 8.95 14.86; Mo120 -1.46 9.05 15.91; C123 -1.24 10.60 17.05; N125 -3.14 8.87 16.56; H127 -0.85 7.72 16.96; H128 -0.69 8.48 17.41"}, "notes_on_the_results": {"doubts": ["The path's start lies 0.62 eV above the adsorbed complex. No path up to it was converged, so a higher saddle may lie there."]}}, {"sort": "scission of its H–H bond across the fragment's bond to the face", "equation": "Mo(CO)₂(NO)* + H₂ → MoH(CO)₂(NO)* + H*, with that H on an atom that held the fragment", "reacting_bonds": {"where_the_path's_search_began": "with its hydrogen going to an O atom bonded to two Cu and one Mo", "bonds_to_form": ["H128–O102", "Mo120–H127"], "bonds_to_break": ["H127–H128"], "bonds_free_to_break_or_stay": ["Mo120–O102"]}, "outcome": "One saddle was found on the path. DFT relaxed another start to a lower form of the product than the path's end, and that gives the reaction energy. No way to it was joined.", "values": [{"quantity": "barrier, from the bound molecule to the highest saddle", "eV": {"r²SCAN+rVV10": 1.19, "HSE06-D3(BJ)": 1.06, "optB88-vdW": 1.26, "rev-vdW-DF2": 1.18}, "agreement": "The slab's 4 methods with dispersion span 0.20 eV, or 17% of r²SCAN+rVV10's value."}, {"quantity": "energy of the highest saddle, from the reactants apart", "eV": {"r²SCAN+rVV10": 1.09, "HSE06-D3(BJ)": 0.94, "optB88-vdW": 1.15, "rev-vdW-DF2": 1.1}, "agreement": "The slab's 4 methods with dispersion agree on the sign, and span 0.21 eV, or 19% of r²SCAN+rVV10's value."}, {"quantity": "reaction energy with all the products on the surface, from the reactants apart", "eV": {"r²SCAN+rVV10": -0.24, "HSE06-D3(BJ)": -0.1, "optB88-vdW": 0.01, "rev-vdW-DF2": -0.02}, "agreement": "The slab's 4 methods with dispersion lie on both sides of zero, and span 0.25 eV, or 104% of r²SCAN+rVV10's value."}], "notes": ["HSE06-D3(BJ)'s values are less sure, since the program warned of the surface before the step, the saddle, the path's end, the adsorbed complex and the products together on the surface (dispersion reference change)."], "states": [{"state": "the saddle", "is": "a saddle", "energy_eV": 1.09, "lengths_Å": {"H128–O102": 1.19, "Mo120–H127": 1.91, "H127–H128": 1.09, "Mo120–O102": 2.13}, "angles_deg": {"H127–H128–O102": 148, "Mo120–O102–H128": 67, "H128–H127–Mo120": 79, "O102–Mo120–H127": 65}, "imaginary_wavenumber_per_cm": 1174, "bonded_neighbours_Å": {"O102": "H128 1.19, Cu94 1.83, Cu86 1.85, Mo120 2.13", "Mo120": "N125 1.82, H127 1.91, H128 2.00, C121 1.95, C123 1.97, O102 2.13", "H127": "Mo120 1.91", "H128": "O102 1.19, Mo120 2.00"}, "bader_charges_e": {"O102": -1.18, "Mo120": 1.56, "H127": -0.39, "H128": 0.43, "sum over the atoms from the gas": 0.04}, "gap_eV": {"r²SCAN+rVV10": 1.12, "HSE06-D3(BJ)": 2.14}, "dipole_e_Å": -0.46, "other_bonds_since_the_reactants": "Cu85–Mo120 parted"}, {"state": "the products together on the surface", "bonded_neighbours_Å": {"O102": "H128 0.97, Cu86 1.84, Mo120 2.12", "Mo120": "N125 1.80, H127 1.93, C121 1.96, C123 2.01, O102 2.12, Cu85 3.13", "H127": "Cu94 1.53, Mo120 1.93", "H128": "O102 0.97"}, "bader_charges_e": {"O102": -1.21, "Mo120": 1.58, "H127": -0.36, "H128": 0.57}, "gap_eV": {"r²SCAN+rVV10": 1.1, "HSE06-D3(BJ)": 2.13}, "dipole_e_Å": -0.35}]}], "rates": {"about": "Rates are by transition-state theory, from each named method's energies on r²SCAN+rVV10's structures, with a value for each temperature. The spread is the range of the methods' logarithms. rev-vdW-DF2 and optB88-vdW are close kin, so their agreement shows little. Gases are ideal, with their translation, rigid rotation, symmetry number and spin. Calculated vibrations are r²SCAN+rVV10's harmonic ones, of the whole molecule and of the surface's light atoms that it engages. A small imaginary one counts as real, and any under 50 cm⁻¹ is raised to that. Every site is taken to cover 0.2 nm², to match the calculated one, to ignore its neighbours and to trap each molecule that strikes it while it's empty. Desorption follows from that by detailed balance. “At once” marks a constant over kT/h, about 10¹³ s⁻¹, where this theory fails and no spread is given. A reaction's rate is how fast an unreacted site is converted for good, if that were its only reaction. A product can fall back until its by-product leaves, or until a further step uses it up, which is assumed to take a second. Only the time that a site spends unreacted is counted, so a rate can exceed that step's. The rate includes the wait for a molecule, so it can't exceed the collisions, and methods that all reach that limit may still differ on the barrier. Tunnelling, other conformers and a weakly bound molecule's free gliding are left out, so the spread isn't the whole error. These are single steps on an ideal face, and not rates of growth.", "celsius": [150, 250, 350, 450], "gas_pressure_Pa": 10, "log10_collisions_with_a_site_per_second": [5.3, 5.2, 5.2, 5.1], "the_whole_molecule": {"vibrations": "calculated", "entropy_of_adsorption_J_per_mol_K_at_250_C_and_1_bar": -67, "desorption": {"log10_prefactor_per_second_at_250_C": 12.5, "arrhenius_activation_energy_eV_at_250_C": {"r²SCAN+rVV10": 0.01, "optB88-vdW": 0.02, "HSE06-D3(BJ)": 0.03}, "log10_rate_constant_per_second": {"r²SCAN+rVV10": [12.4, 12.4, 12.4, 12.4], "rev-vdW-DF2": [12.6, 12.6, 12.5, 12.5], "optB88-vdW": [12.2, 12.3, 12.3, 12.3], "HSE06-D3(BJ)": [12.1, 12.2, 12.2, 12.2], "spread": [0.5, 0.4, 0.3, 0.3]}}, "log10_share_of_sites_taken_if_it_did_not_react": {"r²SCAN+rVV10": [-7.1, -7.2, -7.2, -7.2], "rev-vdW-DF2": [-7.3, -7.4, -7.4, -7.4], "optB88-vdW": [-7.0, -7.1, -7.1, -7.2], "HSE06-D3(BJ)": [-6.9, -7.0, -7.1, -7.1], "spread": [0.4, 0.4, 0.3, 0.3]}}, "reactions": [{"equation": "Mo(CO)₂(NO)* + H₂ → Mo(CO)(NO)(H₂)* + CO", "vibrations": "calculated", "over_its_transition_state_from_the_bound_molecule": {"log10_prefactor_per_second_at_250_C": 10.2, "arrhenius_activation_energy_eV_at_250_C": {"r²SCAN+rVV10": 1.22, "rev-vdW-DF2": 1.36, "optB88-vdW": 1.36, "HSE06-D3(BJ)": 1.4}, "log10_rate_constant_per_second": {"r²SCAN+rVV10": [-4.3, -1.5, 0.4, 1.7], "rev-vdW-DF2": [-5.9, -2.8, -0.7, 0.8], "optB88-vdW": [-5.9, -2.8, -0.7, 0.8], "HSE06-D3(BJ)": [-6.4, -3.2, -1.1, 0.5], "spread": [2.1, 1.7, 1.5, 1.2]}}, "log10_reverse_rate_constant_per_second": {"r²SCAN+rVV10": [10.7, 11.0, 11.2, 11.4], "rev-vdW-DF2": [10.6, 11.0, 11.2, 11.4], "optB88-vdW": [10.7, 11.1, 11.3, 11.4], "HSE06-D3(BJ)": [11.6, 11.7, 11.8, 11.9], "spread": [1.0, 0.7, 0.6, 0.5]}, "desorption_of_its_by_product": {"log10_prefactor_per_second_at_250_C": 15.2, "arrhenius_activation_energy_eV_at_250_C": {"r²SCAN+rVV10": 0.24}, "log10_rate_constant_per_second": {"r²SCAN+rVV10": [12.3, 12.9, "at once", "at once"], "rev-vdW-DF2": ["at once", "at once", "at once", "at once"], "optB88-vdW": ["at once", "at once", "at once", "at once"], "HSE06-D3(BJ)": ["at once", "at once", "at once", "at once"]}}, "log10_chance_that_a_colliding_molecule_reacts_before_it_leaves": {"r²SCAN+rVV10": [-16.6, -13.9, -12.0, -10.7], "rev-vdW-DF2": [-18.5, -15.4, -13.3, -11.7], "optB88-vdW": [-18.1, -15.1, -13.0, -11.5], "HSE06-D3(BJ)": [-18.6, -15.4, -13.3, -11.8], "spread": [2.0, 1.5, 1.3, 1.1]}, "log10_rate_per_site_per_second_if_it_were_the_only_reaction": {"r²SCAN+rVV10": [-11.4, -8.7, -6.8, -5.5], "rev-vdW-DF2": [-13.2, -10.2, -8.1, -6.6], "optB88-vdW": [-12.9, -9.9, -7.9, -6.4], "HSE06-D3(BJ)": [-13.3, -10.2, -8.1, -6.6], "spread": [1.9, 1.5, 1.3, 1.1]}}, {"equation": "Mo(CO)₂(NO)* + H₂ → MoH(CO)₂(NO)* + H*, with that H on an atom that held the fragment", "note": "By r²SCAN+rVV10 at 250 °C its product mostly falls back, so its rate rests on the assumed further step, and would be higher if that is quicker.", "vibrations": "calculated", "over_its_transition_state_from_the_bound_molecule": {"log10_prefactor_per_second_at_250_C": 10.1, "arrhenius_activation_energy_eV_at_250_C": {"r²SCAN+rVV10": 1.14, "rev-vdW-DF2": 1.14, "optB88-vdW": 1.22, "HSE06-D3(BJ)": 1.01}, "log10_rate_constant_per_second": {"r²SCAN+rVV10": [-3.5, -0.9, 0.9, 2.1], "rev-vdW-DF2": [-3.5, -0.9, 0.9, 2.2], "optB88-vdW": [-4.4, -1.6, 0.3, 1.6], "HSE06-D3(BJ)": [-2.0, 0.3, 1.9, 3.0], "spread": [2.4, 1.9, 1.6, 1.4]}}, "log10_reverse_rate_constant_per_second": {"r²SCAN+rVV10": [-1.7, 1.1, 3.0, 4.4], "rev-vdW-DF2": [0.8, 3.1, 4.7, 5.8], "optB88-vdW": [0.7, 3.0, 4.6, 5.8], "HSE06-D3(BJ)": [1.9, 4.0, 5.4, 6.4], "spread": [3.6, 2.9, 2.4, 2.0]}, "log10_rate_of_first_reaching_its_product_per_site_per_second": {"r²SCAN+rVV10": [-10.6, -8.1, -6.4, -5.1], "rev-vdW-DF2": [-10.8, -8.2, -6.5, -5.2], "optB88-vdW": [-11.3, -8.7, -6.9, -5.5], "HSE06-D3(BJ)": [-8.8, -6.6, -5.2, -4.1], "spread": [2.5, 2.1, 1.7, 1.4]}, "log10_rate_per_site_per_second_if_it_were_the_only_reaction": {"r²SCAN+rVV10": [-10.6, -9.2, -9.4, -9.5], "rev-vdW-DF2": [-11.7, -11.4, -11.2, -11.1], "optB88-vdW": [-12.1, -11.7, -11.5, -11.3], "HSE06-D3(BJ)": [-10.7, -10.6, -10.6, -10.5], "spread": [1.5, 2.5, 2.1, 1.8]}}]}, "notes_on_the_results": {"doubts": ["The fragment is taken as given. By r²SCAN+rVV10 at 250 °C and 10 Pa it forms at 10^-3.5 s⁻¹ for each site.", "D3's coefficients for Mo switch near these structures, by a step of about 0.14 eV for each such atom, so HSE06-D3(BJ)'s values are less sure."]}, "run_times": ["r²SCAN+rVV10 relaxation, with the learned potential PET-MAD choosing the steps, 10 runs (126 to 128 atoms): 51 to 910 s each on 16 vCPUs (AMD EPYC, Intel Xeon).", "r²SCAN+rVV10 single point, with a search for lower electronic states, 16 runs (126 to 128 atoms): 222 to 1,083 s each on 16 vCPUs (AMD EPYC, Intel Xeon).", "r²SCAN+rVV10 relaxation of a molecule in the DFT code, with the learned potential PET-MAD choosing the steps, 2 runs (2 atoms): 13 to 15 s each on 8 vCPUs (AMD EPYC).", "r²SCAN+rVV10 single point of a molecule in the DFT code, with a search for lower electronic states, 2 runs (2 atoms): 18 to 22 s each on 8 vCPUs (AMD EPYC, Intel Xeon).", "search for the step's paths with the learned potential PET-MAD and D3(BJ), 2 runs (128 atoms): 3,505 to 5,226 s each on 16 vCPUs (AMD EPYC, Intel Xeon).", "first guesses at the step's saddles with the learned potential PET-MAD and D3(BJ), 2 runs (128 atoms): 344 to 356 s each on 16 vCPUs (AMD EPYC, Intel Xeon).", "searches for saddles and their ends with a learned potential, and not DFT, 6 runs (128 atoms): 10 to 80 s each on one shared H100.", "turning groups about their bonds, with no energies, 2 runs: 2 to 3 s each on 4 vCPUs (AMD EPYC, Intel Xeon).", "checks of the proposed structures with the learned potential PET-MAD and D3(BJ), 2 runs (128 atoms): 230 to 399 s each on 8 vCPUs (AMD EPYC, Intel Xeon).", "r²SCAN+rVV10 search for saddles and their ends in the DFT code, with the learned potential PET-MAD choosing the steps, 2 runs (128 atoms): 1,193 to 1,618 s each on 32 vCPUs (AMD EPYC, Intel Xeon).", "anneals by molecular dynamics, and relaxations with a learned potential, and not DFT, 2 runs (126 to 128 atoms): 50 to 74 s each on one shared H100.", "rev-vdW-DF2 single point of a molecule in the DFT code, with a search for lower electronic states, 2 runs (2 atoms): 10 to 12 s each on 8 vCPUs (AMD EPYC).", "optB88-vdW single point of a molecule in the DFT code, with a search for lower electronic states, 2 runs (2 atoms): 10 to 13 s each on 8 vCPUs (AMD EPYC).", "HSE06-D3(BJ) single point of a molecule in the DFT code, with a search for lower electronic states, 2 runs (2 atoms): 9 to 13 s each on 8 vCPUs (AMD EPYC).", "rev-vdW-DF2 single point, with a search for lower electronic states, 2 runs (126 to 128 atoms): 66 to 74 s each on 16 vCPUs (AMD EPYC).", "optB88-vdW single point, with a search for lower electronic states, 2 runs (126 to 128 atoms): 69 to 70 s each on 16 vCPUs (AMD EPYC).", "HSE06-D3(BJ) single point, with a search for lower electronic states, 2 runs (126 to 128 atoms): 623 to 892 s each on 16 vCPUs (AMD EPYC).", "rev-vdW-DF2 single points on 3 structures in the DFT code, with a search for lower electronic states (128 atoms): 306 s on 16 vCPUs (AMD EPYC).", "optB88-vdW single points on 3 structures in the DFT code, with a search for lower electronic states (128 atoms): 252 s on 16 vCPUs (AMD EPYC).", "HSE06-D3(BJ) single points on 3 structures in the DFT code, with a search for lower electronic states (128 atoms): 2,310 s on 16 vCPUs (AMD EPYC).", "rev-vdW-DF2 single points on 4 structures in the DFT code, with a search for lower electronic states (128 atoms): 349 s on 16 vCPUs (AMD EPYC).", "optB88-vdW single points on 4 structures in the DFT code, with a search for lower electronic states (128 atoms): 290 s on 16 vCPUs (AMD EPYC).", "HSE06-D3(BJ) single points on 4 structures in the DFT code, with a search for lower electronic states (128 atoms): 3,035 s on 16 vCPUs (AMD EPYC).", "r²SCAN+rVV10 force constants by finite differences in the DFT code, 9 runs (126 to 128 atoms): 107 to 976 s each on 16 vCPUs (AMD EPYC, Intel Xeon).", "r²SCAN+rVV10 force constants by finite differences in the DFT code, 2 runs (2 atoms): 25 to 34 s each on 8 vCPUs (AMD EPYC)."]}